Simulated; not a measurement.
{"step": "Ni(Cp)* → Ni(cyclo[CCHCHCHCH])* + H*", "covered_by": "Ni(Cp)*, 3 in the cell, or 1.8 a nm²", "abbreviations": {"Cp": "cyclopentadienyl, C5H5"}, "face": "NiAl(110)", "about": "Part of a network of reactions for the thermal atomic layer deposition of NiAl on itself. The slab was cut from the crystal at rev-vdW-DF2's lattice (a = 2.881 Å), and is 6.2 Å thick, with its lowest 50% of atoms held and Al and Ni outermost. In rev-vdW-DF2 it had the lowest surface energy of 8 endings of 5 low-index faces that aren't polar, each in its smallest cell, at chemical potentials midway between those of the film's equilibria with its two neighbouring solids. In rev-vdW-DF2's tests of this slab with Cl, CO and an adatom, a finer k-mesh than the energies' moved an energy of adsorption by up to 0.02 eV (1.2%), a wider cell (where the site was the same) by 0.01 eV (1.1%), and more held layers by 0.04 eV (2.9%), where the percentages are of those energies' mean size.", "method": "Plane-wave PAW DFT in our DFT code. rev-vdW-DF2 made the structures and vibrations, from starts that learned potentials proposed, and r²SCAN+rVV10, optB88-vdW and RPBE are single points on those structures. optB88-vdW is close kin to rev-vdW-DF2, so their agreement shows little. RPBE has no dispersion, so it binds large fragments too weakly, to the slab and to each other. A star marks what is adsorbed. Energies are electronic, with no zero-point energy unless they say so. PET-MAD ran with D3 dispersion. The slab is Al56Ni56, with its lowest 56 atoms held, in a cell of 1.64 nm² by 25 Å, with a dipole correction. Its k-mesh is 2×2 shifted for structures and 3×3 for energies, which are extrapolated from a Gaussian smearing of 0.2 eV. Each energy had a search for lower electronic states. rev-vdW-DF2's also tested for a magnet, and the other methods have spin only where it found one. In a bond or a structure the slab's atoms are marked (s) and the layer's (l), and z is from the slab's highest atom under the layer alone. Atoms count as bonded within 1.22 times the sum of their covalent radii plus 0.1 Å, and hollows of different stacking aren't told apart. Wavenumbers are with the slab held still, so by the reduced mass the stretch of a bond to one of its atoms is too low, by up to about half where that atom is much the lighter. The layer is held still too, so the stretch of a heavy atom's bond to one of its light atoms can be several times too low. The layer's copies are spectators, and whatever the equation names is added to them. Every structure has that same count, which stay whole on the slab but are arranged anew, and its energy is taken against the layer alone, as its own search arranged it, which needn't be the lowest way. What is added can squeeze the spectators into the rest of a small cell, which can cost more than on a wide face at this coverage. Only a metal atom that is added, bare or in a complex, may bond to spectators, and not if one of its ligands is their like. Any other bond to one counts as another species, and so as another step. Whether such a layer would form, or last at a process's temperature, isn't tested here. Each reactant and product is at its lowest found, in a cell of its own with the whole layer.", "the_layer_alone_in_rev-vdW-DF2": {"copies_by_their_bonds": {"Ni to 2 Al and 2 Ni": 3}}, "search": "The learned potential PET-MAD began 18 scans and 40 guesses with the bonds half made, tried tops in 64 further arrangements of the spectators, and refined the lowest. DFT tried 3 of its lowest paths, and a lower one may exist. Moves between sites, of the spectators too, are taken to be faster than the step.", "known_errors": ["Against 15 barriers of small molecules on Ru, Rh, Ir and NiAl, derived from measurements (three are those of functionals that match molecular beams, one of them RPBE), the mean absolute error was 0.41 eV (46% of the mean size) in rev-vdW-DF2, 0.50 (55%) in r²SCAN+rVV10, 0.35 (39%) in optB88-vdW and 0.16 (18%) in RPBE. On average rev-vdW-DF2 put the 7 from the gas 0.56 eV (77%) too low, the 5 splittings on the surface 0.29 eV (31%) too low and the 3 recombinations 0.28 eV (22%) too high. In rev-vdW-DF2, 29 differences between them of over 0.2 eV (0.87 on average) were 58% off, and 86% had the right sign. So rev-vdW-DF2 missed our pass mark (0.2 eV and 25%, with differences under 50% off and 85% right in sign). RPBE met it. Trends between faces are barely tested. No measured case had a halogen, a precursor or a large ligand, or was on Mo or a silicide.", "In all 26 whole reactions that were checked against tabulated enthalpies (of metal halides, carbonyls and RuO₄), all four methods put the way from the gaseous precursor to the film too far uphill, by a mean 1.6 to 1.9 eV a molecule (47% to 57% of the mean size). Their spread doesn't show this error, and how it's shared among the steps is unknown.", "That check is of clean faces. Among spectators only two values were checked, water's binding among O on Ru and CO's barrier to burning among O on Rh (with 0.44 of a layer, against the measured 0.5), and the mean absolute error was 0.18 eV (20% of the mean size) in rev-vdW-DF2, 0.33 (37%) in r²SCAN+rVV10, 0.18 (21%) in optB88-vdW and 0.27 (30%) in RPBE. These are too few for a pass.", "A lower arrangement may exist. A fragment that is no step's reactant has seldom had such a start.", "Of 161 random states and tops on covered faces, a search twice as long from another seed found one lower by over 0.1 eV for 29 (18%), by 1.12 eV at most, and only a higher one for 25. It found one for 1 of the 2 that had none.", "In 14 random cases with no spin in the narrower cells, VASP's r²SCAN+rVV10 gave the saddles' heights over their two ends within 0.008 eV of this program's on average (1.0% of their mean size), and 0.04 eV at worst."], "outcome": "The top is a saddle that was converged on DFT's forces, with a negative curvature along its mode. DFT relaxations from its two sides gave the structures before and after it. Those could stop at 0.05 eV/Å, so either may be a shelf and no true minimum.", "top_above_the_reactants_eV": {"covered": {"rev-vdW-DF2": 1.82, "r²SCAN+rVV10": 1.81, "optB88-vdW": 1.95, "RPBE": 2.01, "range": "0.20 eV, 11% of their mean size (0.14 eV without RPBE)"}, "clean": {"rev-vdW-DF2": 1.9, "r²SCAN+rVV10": 1.9, "optB88-vdW": 1.97, "RPBE": 2.05}}, "top_above_the_products_eV": {"covered": {"rev-vdW-DF2": 0.97, "r²SCAN+rVV10": 1.09, "optB88-vdW": 1.02, "RPBE": 0.84, "range": "0.25 eV, 26% of their mean size (0.12 eV without RPBE)"}, "clean": {"rev-vdW-DF2": 0.85, "r²SCAN+rVV10": 0.84, "optB88-vdW": 0.88, "RPBE": 0.78}}, "reaction_energy_eV": {"covered": {"rev-vdW-DF2": 0.85, "r²SCAN+rVV10": 0.72, "optB88-vdW": 0.93, "RPBE": 1.18, "range": "0.46 eV, 50% of their mean size (0.21 eV without RPBE)", "signs": "agree"}, "clean": {"rev-vdW-DF2": 1.05, "r²SCAN+rVV10": 1.07, "optB88-vdW": 1.09, "RPBE": 1.27}}, "rise_of_the_top_from_the_clean_face_eV": {"rev-vdW-DF2": 0.02, "r²SCAN+rVV10": 0.04, "optB88-vdW": 0.02, "RPBE": 0.26, "range": "0.24 eV, of values near zero (0.02 eV without RPBE)", "signs": "too near zero to tell"}, "rates": {"about": "By transition-state theory, at kT/h over the highest in free energy of the top and the two sides, with no tunnelling, diffusion or count of equivalent paths. Where two fragments meet, a constant is per site, and is to be multiplied by both coverages. The adsorbate's atoms vibrate harmonically on a rigid slab, with imaginary modes and those under 50 cm⁻¹ raised to that, which understates the entropy of what is loosely bound. They leave out the layer's own vibrations and the entropy of its arrangements.", "°C": [200, 300, 400], "forward": {"rev-vdW-DF2_zero_point_change_to_the_top_eV": -0.22, "rev-vdW-DF2_prefactor_over_the_top_at_300_°C_per_s": "3.8e+12", "log10_rate_constant_per_s": {"rev-vdW-DF2": [-4.5, -1.5, 0.7], "r²SCAN+rVV10": [-4.4, -1.4, 0.8], "optB88-vdW": [-5.9, -2.6, -0.3], "RPBE": [-6.6, -3.2, -0.8], "range": [2.2, 1.8, 1.6], "range_without_RPBE": [1.5, 1.2, 1.1]}}, "backward": {"rev-vdW-DF2_zero_point_change_to_the_top_eV": -0.06, "rev-vdW-DF2_prefactor_over_the_top_at_300_°C_per_s": "1.6e+13", "log10_rate_constant_per_s": {"rev-vdW-DF2": [3.4, 5.1, 6.4], "r²SCAN+rVV10": [2.1, 4.1, 5.5], "optB88-vdW": [2.9, 4.7, 6.0], "RPBE": [4.8, 6.3, 7.4], "range": [2.7, 2.2, 1.9], "range_without_RPBE": [1.3, 1.0, 0.9]}}}, "in_rev-vdW-DF2": {"apart": {"Ni(Cp)*": "Ni to 2 Al and 2 Ni", "Ni(cyclo[CCHCHCHCH])*": "Ni to 2 Al and 2 Ni; C to 1 Al and 1 Ni; Ni to a spectator's Ni", "H*": "H to 2 Ni"}, "along_the_path": {"before": {"eV_against_the_top_on_the_structures_mesh": -1.79, "parting_C4–H5_Å": 1.09, "bonded": "Ni to 2 Al and 2 Ni"}, "top": {"eV_against_the_top_on_the_structures_mesh": 0.0, "parting_C4–H5_Å": 1.77, "bonded": "Ni to 2 Al and 2 Ni; C to 1 Ni; H to 2 Ni"}, "after": {"eV_against_the_top_on_the_structures_mesh": -0.9, "parting_C4–H5_Å": 2.73, "bonded": "Ni to 2 Al and 2 Ni; C to 1 Al; H to 1 Al and 2 Ni"}}, "at_the_top": {"bonds_to_the_slab_Å": {"Ni1–Ni(s)": [2.37, 2.39], "Ni1–Al(s)": [2.47, 2.48], "C4–Ni(s)": [1.97], "H5–Ni(s)": [1.62, 1.75]}, "own_bonds_Å": {"Ni1–C2": 2.12, "Ni1–C4": 1.99, "C2–C4": 1.45, "Ni1–C6": 2.12, "C4–C6": 1.45, "Ni1–C8": 2.24, "C6–C8": 1.43, "Ni1–C10": 2.24, "C2–C10": 1.43, "C8–C10": 1.42}, "bader_charge_e": -0.99, "bader_charges_e": {"Ni1": -0.38, "C2": -0.12, "C4": -0.28, "C6": -0.13, "C8": -0.09, "C10": -0.09}, "work_function_eV": {"the_layer_alone": 4.3, "with_it": 4.2}, "wavenumbers_cm-1": "578i 73 101 112 151 166 223 232 266 353 408 557 583 759 770 797 808 832 863 985 1012 1037 1092 1157 1197 1261 1282 1364 1390 3096 3099 3128 3143", "to_the_nearest_spectators_Å": ["H11–H(l) 2.49", "H3–H(l) 3.00", "C6–H(l) 3.01"], "structure_Å": "Ni1 0.00 0.00 1.42; C2 1.69 -0.12 2.70; H3 2.54 -0.78 2.54; C4 1.48 1.16 2.05; H5 2.68 1.94 1.00; C6 0.27 1.72 2.62; H7 -0.14 2.71 2.41; C8 -0.29 0.76 3.51; H9 -1.22 0.87 4.07; C10 0.58 -0.37 3.56; H11 0.43 -1.25 4.17; Al(s) 1.18 -1.58 -0.07; Al(s) -1.13 1.63 -0.07; Ni(s) -1.30 -0.97 -0.33; Ni(s) 1.60 1.15 0.09; Ni(s) 3.65 2.58 -0.30; H(l) -1.09 -2.97 3.19; H(l) 5.39 -1.25 3.34; H(l) 2.08 4.10 2.97"}}, "notes": ["Some of the clean face's values are from a cell of another width."], "run_times": ["a search for a fragment's layers with the learned potential PET-MAD (200 atoms): 2,827 s on 16 vCPUs (AMD EPYC).", "anneals by molecular dynamics, and relaxations with a learned potential, and not DFT (145 atoms): 122 s on one shared H100.", "relaxations with a learned potential, and not DFT (145 atoms): 2 s on one shared H100.", "rev-vdW-DF2 relaxation of a slab in our DFT code, 5 runs (145 atoms): 337 to 983 s each on 16 vCPUs (AMD EPYC, Intel Xeon).", "rev-vdW-DF2 single point on a slab in our DFT code, with a search for lower electronic states, 3 runs (145 to 156 atoms): 49 to 1,459 s each on 16 vCPUs (AMD EPYC, Intel Xeon).", "a search for a fragment's poses with the learned potential PET-MAD (123 atoms): 615 s on 16 vCPUs (Intel Xeon).", "a search for a step's saddles with the learned potential PET-MAD, 2 runs (123 to 156 atoms): 785 to 1,436 s each on 16 vCPUs (AMD EPYC, Intel Xeon).", "a search for a fragment's poses among spectators with the learned potential PET-MAD (156 atoms): 676 s on 16 vCPUs (Intel Xeon).", "rev-vdW-DF2 search for a saddle and its ends in our DFT code, with the learned potential PET-MAD choosing the steps (156 atoms): 5,313 s on 16 vCPUs (Intel Xeon).", "r²SCAN+rVV10 single point on a slab in our DFT code, with a search for lower electronic states, 2 runs (145 to 156 atoms): 215 to 291 s each on 16 vCPUs (AMD EPYC).", "optB88-vdW single point on a slab in our DFT code, with a search for lower electronic states, 2 runs (145 to 156 atoms): 79 to 108 s each on 16 vCPUs (AMD EPYC, Intel Xeon).", "RPBE single point on a slab in our DFT code, with a search for lower electronic states, 2 runs (145 to 156 atoms): 97 to 134 s each on 16 vCPUs (AMD EPYC, Intel Xeon).", "rev-vdW-DF2 force constants of an adsorbate by finite differences in our DFT code, 2 runs (156 atoms): 818 to 2,429 s each on 16 vCPUs (AMD EPYC, Intel Xeon)."]}